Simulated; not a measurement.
{"formula": "Rb3NpF6", "space_group": "C2", "property": "effective masses", "method": {"name": "r²SCAN without spin–orbit coupling or phonons, as the bare bands' conductivity masses, averaged over each edge's carriers at 300 K", "program": "The DFT code and BoltzTraP2 26.3.1"}, "notes": ["A carrier's mass is the harmonic mean over directions.", "The distance to the next band is the least at one k-point, among the states within 0.1 eV of the edge.", "A density-of-states mass is that of one band with both spins which would hold as many carriers.", "The moments are held in their order, which a real crystal may have lost at 300 K. Another order, even of nearly the same energy, can halve or double a heavy mass.", "Values are capped at 50 mₑ. A heavier mass is only rough, and the interpolation's noise can make it far too light.", "In reality an actinide's 5f bands are much changed by spin–orbit coupling and by correlation, which are left out, so the figures for any edge that is made of them are only a rough guide.", "Coordinates of k are in the reciprocal axes of the conventional cell.", "The remaining notes are on the crystal's structure and ground state.", "A partly filled 5f shell has several states in r²SCAN, and a calculation can end in one that is up to 0.1 eV per atom above the lowest, with another gap and another ranking of the magnetic orders.", "The ground state's moments on neptunium are the spins alone, without the orbital moments that spin–orbit coupling brings. The real moments on neptunium, and their order, may be quite different, or they may vanish.", "r²SCAN puts the filled 5f levels of neptunium too high and the empty ones too low, so the real gap may be much wider than r²SCAN's, as it was by 1.5 to 2 eV in our tests of three dioxides.", "With spin–orbit coupling a gap in r²SCAN is usually too narrow, so it needn't be nearer the real one than the gap without.", "r²SCAN can choose the wrong magnetic order, or give one to a crystal that really has none."], "caution": "Some of these results are doubtful; see the notes after them.", "structure": {"cell": {"a": 11.793, "b": 6.805, "c": 6.842, "beta": 126.22}, "sites": [["Rb", "2a", 0, 0, 0], ["Rb", "4c", 0.2522, 0.9775, 0.7269], ["Np", "2b", 0, 0.5052, 0.5], ["F", "4c", 0.0723, 0.2614, 0.3631], ["F", "4c", 0.0773, 0.7165, 0.3362], ["F", "4c", 0.2206, 0.5775, 0.8471]], "relaxed_in": "r²SCAN", "starting_structure": "a calculated one from the Alexandria database"}, "values": {"electron_mass_mₑ": 0.56, "electron_masses_by_direction_mₑ": {"at 2° from the normal to the bc plane": 0.52, "along b": 0.57, "at 2° from c": 0.58}, "electron_density_of_states_mass_mₑ": 0.4, "effective_density_of_conduction_states_at_300_K_per_cm3": 6.4e+18, "conduction_bottom_at": "Γ", "distance_to_the_next_conduction_band_of_its_spin_eV": 0.54, "distance_to_the_conduction_bottom_of_the_other_spin_eV": 0.04, "hole_mass_mₑ": "over 50", "hole_masses_by_direction_mₑ": {"normal to the bc plane": "over 50", "along b": "over 50", "along c": "over 50"}, "hole_density_of_states_mass_mₑ": 29, "effective_density_of_valence_states_at_300_K_per_cm3": 3.9e+21, "valence_top_at": "zone-boundary point k = (0.5, 0.5, −0.5)", "distance_to_the_next_valence_band_of_its_spin_eV": 0.12, "distance_to_the_valence_top_of_the_other_spin_eV": "over 3"}, "ground_state": {"method": "r²SCAN", "program": "dft", "energy_above_hull_meV_per_atom": 53, "magnetic_order": "ferromagnetic", "kind_of_order_is_decided_in_this_method": false}, "notes_on_the_results": {"notes": ["The valence band comes within 0.02 eV of its top at Γ too.", "Holes, whose edge lies at the zone-boundary point k = (0.5, 0.5, −0.5): 750 mₑ normal to the bc plane, 800 along b and 1900 along c, with a harmonic mean of 970. Their band comes within 0.02 eV of that edge at Γ, where the gap counts as direct. Their density-of-states mass, that of one band with both spins which would hold as many carriers as all their valleys do, is 28.7 mₑ. At the edge's own wavevector, the next band of its spin lies 0.13 eV lower. Among the states within 0.1 eV of the edge, that vertical distance falls to about 0.12 eV. The other spin's edge lies about 5.46 eV lower.", "The gap of these bands, 1.12 eV, is well under HSE06's, 2.41, so their edges may be other states than the real ones, or have other shapes.", "The remaining notes are on the crystal's structure and ground state.", "The magnetic order is undecided, since the lowest states are too close to rank with confidence."], "on_the_method": {"known_error": "We have no test on magnets or on bands as narrow as its holes', whose masses depend strongly on the functional, and whose real carriers often hop as small polarons."}}, "run_times": {"this_property": ["r²SCAN single point with band energies, 6 runs (10 atoms, 196 k-points, spin-polarised): from 57 s (bands at 1 k-point) to 2.7 min (bands at 320 k-points) on 16 vCPUs (Intel Xeon), summing to 10 min.", "BoltzTraP2, band interpolation and Boltzmann transport (10 atoms, 6 bands, 271 irreducible k-points): 5 s on 4 vCPUs (AMD EPYC).", "Together these used 2.7 vCPU-hours."]}}